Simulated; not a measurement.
{"formula": "Gd2Zn(SO4)2(TeO3)2", "space_group": "P-1", "property": "Mössbauer parameters", "of": {"nucleus": "155Gd"}, "method": {"name": "r²SCAN", "program": "dft", "known_error": "In our tests its isomer shifts missed 17 measured ones by 0.02 mm/s on average, of a range of 0.7."}, "notes": ["The parameters are for atoms at rest. Velocities are for the γ ray of 86.5 keV. The coupling is eQVzz, for the ground level's tabulated quadrupole moment Q of +1270 mb (Stone, IAEA, INDC(NDS)-0833, 2021).", "The isomer shift is against a source in SmPd₃, from the density at the nucleus by a straight line that is fitted to the measured shifts of 17 sites. Thirteen of those sites are in closely related silicides, and none is in an oxide. In our tests on three metals, Vzz was 0.4 to 1.6 times the measured one.", "Spin–orbit coupling is left out, which can move the gradients at and beside Gd and Te. In our tests it moved some heavy elements' by next to nothing, and Bi's in Bi₂Se₃ by over half.", "The gradients are those of the magnetic state, whose order, uneven filling of the orbitals or slight distortion can give a site a gradient or an asymmetry that the structure's symmetry forbids.", "The remaining notes are on the crystal's structure and ground state.", "The gap in r²SCAN is typically 20 to 30% too narrow, by our tests.", "With spin–orbit coupling a gap in r²SCAN is usually too narrow, so it needn't be nearer the real one than the gap without.", "r²SCAN can choose the wrong magnetic order, or give one to a crystal that really has none."], "caution": "The crystal's structure or ground state is in some doubt; see the notes after the results.", "structure": {"cell": {"a": 5.286, "b": 7.879, "c": 8.147, "alpha": 64.13, "beta": 73.21, "gamma": 85.59}, "sites": [["Gd", "2i", 0.0813, 0.2516, 0.5167], ["Zn", "1a", 0, 0, 0], ["Te", "2i", 0.4837, 0.7293, 0.1587], ["S", "2i", 0.2363, 0.7526, 0.7522], ["O", "2i", 0.1057, 0.5912, 0.7567], ["O", "2i", 0.1281, 0.7721, 0.9303], ["O", "2i", 0.1798, 0.9218, 0.589], ["O", "2i", 0.2503, 0.924, 0.1638], ["O", "2i", 0.253, 0.5627, 0.3921], ["O", "2i", 0.2801, 0.1923, 0.7512], ["O", "2i", 0.4764, 0.2688, 0.281]], "relaxed_in": "r²SCAN", "starting_structure": "a calculated one from the Materials Project"}, "values": {"sites": {"Gd": {"isomer_shift_mm_per_s": 0.59, "quadrupole_coupling_mm_per_s": -2.16, "Vzz_1e21_V_per_m2": -4.91, "asymmetry": 0.73, "Vzz_axis": "at 71° to its shortest bond (to O)"}}}, "ground_state": {"method": "r²SCAN", "program": "dft", "energy_above_hull_meV_per_atom": 0, "magnetic_order": "ferromagnetic", "kind_of_order_is_decided_in_this_method": false}, "notes_on_the_results": {"notes": ["No hyperfine field is given, since in our tests at Eu and Gd its contact part was 3 to 8 times the whole measured field.", "The remaining notes are on the crystal's structure and ground state.", "The magnetic order is undecided, since the lowest states are too close to rank with confidence."]}, "run_times": {"this_property": ["r²SCAN single point with electric field gradients (21 atoms, 140 k-points, spin-polarised): 64 s on 16 vCPUs (AMD EPYC)."]}}